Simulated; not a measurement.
{"formula": "Tb7PtI12", "space_group": "R-3", "property": "orbital make-up of the electronic states", "method": {"name": "r²SCAN+rVV10, with Löwdin's projections of the states", "program": "our DFT code", "known_error": "In our tests on 61 crystals, our DFT code and VASP agreed within 0.05 eV on a centre and 1 point on a share nine times in ten, but another choice of orbitals often changes a share by 10 to 60% of itself, and typically moves a centre by 0.1 eV, or by 0.3 for an early metal's d and 0.7 for a metal's p."}, "notes": ["Our DFT code projects the states on free atoms' orbitals, made orthogonal by Löwdin's method, and our own script averages over energy, so counts and shares are approximate.", "A shell's centre is the mean energy of the middle 80% of its filled states, over all its element's atoms, and its marks are the means around their 10% and 90% points. Its count includes its share of the bonds, so a formally empty shell has one too.", "Energies are from the valence-band top, and states are counted down to −12 eV, or −17 for Tb 5d and I 5p. A shell may have gaps between its marks, so its centre is a mean and needn't be a level. Weight in a distant band can pull a mark far out, and the centre too.", "The shares of the highest filled and the lowest empty state are means over any states that are degenerate with them. Those within 0.3 eV can differ, since a flatter band nearby can outweigh that state.", "The rest of the states lies in shells that aren't named, such as most elements' outer s, or in no orbital, as between the atoms. Most metals' empty p shells aren't projected on, so their neighbours' counts and shares take in part of that weight.", "The d shell of Tb is wide enough to take in part of the neighbours' states, so its weight in the filled states can be too high.", "These states are calculated without spin–orbit coupling, which would split I 5p and Pt 5d.", "The remaining notes are on the crystal's structure and ground state.", "Tb is calculated as trivalent, with its 4f electrons held in the core, so their moment and levels are left out. Its PAW file is pslibrary's, regenerated with an added f projector that was set by agreement with VASP.", "The ground state's values with spin–orbit coupling are our DFT code's without it, plus the changes that VASP finds in r²SCAN, since our DFT code can't add it with our PAW files that hold 4f electrons in the core.", "r²SCAN+rVV10 can choose the wrong magnetic order, or give one to a crystal that really has none."], "caution": "The crystal's structure or ground state is in some doubt; see the notes after the results.", "structure": {"cell": {"a": 15.505, "c": 10.515}, "sites": [["Tb", "3a", 0, 0, 0], ["Tb", "18f", 0.0448, 0.1601, 0.3507], ["Pt", "3b", 0, 0, 0.5], ["I", "18f", 0.0187, 0.5869, 0.162], ["I", "18f", 0.0525, 0.1866, 0.8417]], "relaxed_in": "r²SCAN+rVV10", "starting_structure": "a calculated one from the Materials Project"}, "values": {"filled_shells": {"Tb 5d": {"electrons_per_atom": 2.1, "centre_eV": null, "lower_mark_eV": null, "upper_mark_eV": -0.3}, "Pt 5d": {"electrons_per_atom": 8.6, "centre_eV": -4.19, "lower_mark_eV": -4.6, "upper_mark_eV": -3.8}, "I 5p": {"electrons_per_atom": 5.3, "centre_eV": -4.5, "lower_mark_eV": -5.7, "upper_mark_eV": -3.4}}, "shares_within_0.3_eV_of_the_valence_band_top_percent": {"Tb 5d": 80, "I 5p": 11, "Pt 5d": 2, "the rest": 8}, "shares_within_0.3_eV_of_the_conduction_band_bottom_percent": {"Tb 5d": 81, "I 5p": 9, "Pt 5d": 3, "the rest": 7}, "shares_of_the_highest_filled_state_percent": {"Tb 5d": 78, "I 5p": 12, "the rest": 10}, "shares_of_the_lowest_empty_state_percent": {"Tb 5d": 81, "Pt 5d": 6, "I 5p": 5, "the rest": 7}}, "ground_state": {"method": "r²SCAN+rVV10", "program": "our DFT code", "energy_above_hull_meV_per_atom": 6, "magnetic_order_without_4f_moments": "antiferromagnetic"}, "notes_on_the_results": {"notes": ["Part of Tb 5d lies far down, among the s bands, which pull its lower mark down to −9.0 eV, and can pull its centre too, which comes out at −3.33 eV, so neither is given as a value.", "The remaining notes are on the crystal's structure and ground state.", "The spins lie 9.6 Å or more apart and hardly couple, so they would be paramagnetic at all but the lowest temperatures.", "The ground state's band edges weren't searched for again with spin–orbit coupling, so its gap with that may be too wide.", "In r²SCAN+rVV10, a gap as narrow as this crystal's is often half the real one, or less."]}, "run_times": {"this_property": ["Our DFT code, r²SCAN+rVV10 single point with density of states (40 atoms, 36 k-points, 168-point k-mesh for the density of states, spin-polarised): 15 min on 16 vCPUs (AMD EPYC)."]}}